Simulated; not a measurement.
{"formula": "Zr2Ni6Al", "space_group": "P-3m1", "property": "optical response and colour of a metal", "method": {"name": "r²SCAN", "program": "dft", "known_error": "In our tests on 21 metals, its reflectance near 633 nm missed the measured one by 4 percentage points in the median, but by 19 to 28 in copper, TiN and AuAl₂, and in an earlier test by 38 in VN."}, "notes": ["The spectrum is that of independent particles, without local fields or spin–orbit coupling. The free electrons' damping isn't calculated, but taken as 0.1 eV. The transitions between bands are smeared by 0.1 eV, and their lifetimes, which would smooth peaks and dips, are left out.", "A reflectance is a flat surface's at normal incidence, and the colour is that of its mirror reflection in daylight. They and ε are means over polarisations. The film is free-standing and has that mean ε, and the sunlight is AM1.5G. The sphere is far smaller than the wavelength, and a value for a range is a mean over photon energy.", "The lowest plasmon is taken as the first energy at which ε₁ rises through zero with an ε₂ under 2, or under 5 if that zero is sharp. The strongest peak of energy loss can lie far higher. Over 8 eV ε₁ often grazes zero, so the plasmon can be many eV wide, and another zero could have counted. Its energy hasn't been tested against measurement."], "structure": {"cell": {"a": 5.047, "c": 5.428}, "sites": [["Zr", "2d", "1/3", "2/3", 0.1623], ["Ni", "6i", 0.1752, 0.8248, 0.6711], ["Al", "1a", 0, 0, 0]], "relaxed_in": "r²SCAN", "starting_structure": "a calculated one from the Alexandria database"}, "values": {"unscreened_plasma_energy_of_free_electrons_eV": 3.52, "least_unscreened_plasma_energy_over_polarisations_eV": 3.29, "polarisation_of_plasmon_and_onset": "along c", "lowest_plasmon_eV": 14.93, "interband_onset_eV": null, "reflectance_percent": {"450 nm": 56, "550 nm": 60, "633 nm": 60, "650 nm": 61}, "permittivity_at_633_nm": {"ε1": -3.8, "ε2": 25}, "interband_ε2": {"0.5 eV": 76, "0.75 eV": 55, "1 eV": 42, "1.25 eV": 34, "1.5 eV": 34, "2 eV": 25, "3 eV": 16, "5 eV": 7.6}, "plasmonic_quality_−ε1/ε2_at_633_nm": 0.15, "colour_CIELAB": {"L*": 82, "a*": -1, "b*": 4, "C*": 4}, "sunlight_absorbed_by_an_opaque_piece_percent": 38, "daylight_through_a_10_nm_film_percent": 18, "width_of_hyperbolic_range_eV": 0.0, "absorption_of_a_small_sphere_in_water_um2_per_um3": {"400 to 700 nm": 14, "700 to 1350 nm": 4.1}, "mean_interband_ε2_from_800_to_2500_nm": 45}, "ground_state": {"method": "r²SCAN", "program": "dft", "energy_above_hull_meV_per_atom": 74, "magnetic_order": "none"}, "notes_on_the_results": {"notes": ["The free electrons' plasma energy is 3.52 eV (3.3 across c and 3.9 along c). The plasmon is given for light polarised along c, where the crystal conducts best. That polarisation's ε₁ first rises through zero at 7.00 eV, but with an ε₂ of 4.3 that is too damped to count as a plasmon. With such a loss a zero counts only if its width is under a fifth of its energy, and this one's width is more than that energy. The lowest zero that is sharp, or has little loss, is the plasmon at 14.93 eV.", "For light polarised along c, the ε₂ of the transitions between bands is already over 1 at 0.3 eV, the lowest energy that is looked at, so no onset is given. A clear window, in which it stays under 1 just above the plasmon, is looked for only where the plasmon lies under 5 eV.", "The absorption of a small sphere of it in water has no strong, clear peak between 0.5 and 5 eV, but rises to 71 μm² per μm³ by 5 eV. The sphere's plasmon needs ε₁ near −3.5 and a small ε₂.", "From 1.06 eV to 1.57 eV, ε₁ is negative for one polarisation and positive for another, and that is the widest of several such stretches. But to count as hyperbolic it has to be larger in size than ε₂ in both, and no such range is 0.05 eV wide. Within that stretch it comes nearest at 1.40 eV, where ε is 4.5 + 37i across c and −5.6 + 26i along c."]}, "run_times": {"this_property": ["r²SCAN single point with independent-particle optics (9 atoms, 600 k-points, 148 bands, k·p interpolation between the k-points): 3.2 min on 4 vCPUs (Intel Xeon)."]}}